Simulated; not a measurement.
{"formula": "Cu3AuF8", "space_group": "P-1", "property": "effective masses", "method": {"name": "r²SCAN without spin–orbit coupling or phonons, as the bare bands' conductivity masses, averaged over each edge's carriers at 300 K", "program": "The DFT code and BoltzTraP2 26.3.1"}, "notes": ["A carrier's mass is the harmonic mean over directions.", "The distance to the next band is the least at one k-point, among the states within 0.1 eV of the edge.", "Spin–orbit coupling on its heavy atoms can change the masses markedly.", "The moments are held in their order, which a real crystal may have lost at 300 K. Another order, even of nearly the same energy, can halve or double a heavy mass.", "Values are capped at 50 mₑ. A heavier mass is only rough, and the interpolation's noise can make it far too light.", "The remaining notes are on the crystal's structure and ground state.", "With spin–orbit coupling a gap in r²SCAN is usually too narrow, so it needn't be nearer the real one than the gap without.", "r²SCAN can choose the wrong magnetic order, or give one to a crystal that really has none."], "caution": "Some of these results are doubtful; see the notes after them.", "structure": {"cell": {"a": 5.421, "b": 5.345, "c": 6.018, "alpha": 105.42, "beta": 88.33, "gamma": 106.92}, "sites": [["Cu", "1a", 0, 0, 0], ["Cu", "2i", 0.2624, 0.5321, 0.844], ["Au", "1f", -0.5, 0, 0.5], ["F", "2i", 0.164, 0.7741, 0.1053], ["F", "2i", 0.2164, 0.7715, 0.6786], ["F", "2i", 0.3009, 0.2849, 0.5689], ["F", "2i", 0.3062, 0.2942, 0.0273]], "relaxed_in": "r²SCAN", "starting_structure": "a calculated one from the Alexandria database"}, "values": {"electron_mass_mₑ": 18, "electron_masses_by_direction_mₑ": {"along b": 6.6, "at 20° from the normal to the ab plane": "over 50", "at 17° from the normal to the bc plane": "over 50"}, "electron_density_of_states_mass_mₑ": 14, "effective_density_of_conduction_states_at_300_K_per_cm3": 1.3e+21, "distance_to_the_next_conduction_band_of_its_spin_eV": 0.04, "hole_mass_mₑ": 14, "hole_masses_by_direction_mₑ": {"at 3° from [10−1]": 8.3, "at 3° from b": 10, "at 17° from [111]": "over 50"}, "hole_density_of_states_mass_mₑ": 10, "effective_density_of_valence_states_at_300_K_per_cm3": 8.2e+20, "distance_to_the_next_valence_band_of_its_spin_eV": 0.51}, "ground_state": {"method": "r²SCAN", "program": "dft", "energy_above_hull_meV_per_atom": 63, "magnetic_order": "antiferromagnetic"}, "notes_on_the_results": {"notes": ["Electrons: 6.58 mₑ along b, 94 at 20° from the normal to the ab plane and 130 at 17° from the normal to the bc plane, with a harmonic mean of 17.6. Their density-of-states mass, with all bands and valleys, is 13.9 mₑ. At the edge's own wavevector, the next band of its spin lies 0.10 eV higher. Among the states within 0.1 eV of the edge, that vertical distance falls to about 0.04 eV.", "Holes: 8.28 mₑ at 3° from [10−1], 10.2 at 3° from b and 1400 at 17° from [111], with a harmonic mean of 13.7. Their density-of-states mass, with all bands and valleys, is 10.2 mₑ. At the edge's own wavevector, the next band of its spin lies 0.67 eV lower. Among the states within 0.1 eV of the edge, that vertical distance falls to about 0.51 eV.", "HSE06 puts a band edge in another valley, so the masses may differ from these.", "The gap of these bands, 1.07 eV, is well under HSE06's, 2.93, but HSE06 can overstate the gaps of such compounds, so either may be the nearer.", "The magnetic cell is twice as large as the crystal's primitive cell. That folds the bands, so the next band can be the same one, brought from another wavevector.", "The remaining notes are on the crystal's structure and ground state.", "The crystal's relaxation moved far from the starting structure.", "The ground state's band edges weren't searched for again with spin–orbit coupling, so its gap with that may be too wide.", "Without a U, the gap in r²SCAN of a compound with moments on an open d shell can be several times too narrow."], "on_the_method": {"known_error": "We have no test on magnets or on bands as narrow as its electrons' and holes', whose masses depend strongly on the functional, and whose real carriers often hop as small polarons."}}, "run_times": {"this_property": ["r²SCAN single point with band energies, 4 runs (24 atoms, 140 k-points, spin-polarised): from 41 s (bands at 98 k-points) to 97 s (bands at 320 k-points) on 16 vCPUs (AMD EPYC), summing to 5.0 min.", "BoltzTraP2, band interpolation and Boltzmann transport (24 atoms, 10 bands, 350 irreducible k-points): 4 s on 4 vCPUs (AMD EPYC).", "Together these used 81 vCPU-minutes."]}}